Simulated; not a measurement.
{"material": "amorphous Sr₀.₈Al₀.₂O₀.₆₇N₀.₂₉ on GaAs", "family": "amorphous insulators on silicon, germanium and other cubic channels", "design": {"channel": "GaAs", "host": "Sr", "guest": "Al", "share": 0.2, "nitrogen": 0.3}, "what": "one periodic stack of amorphous Sr₀.₈Al₀.₂O₀.₆₇N₀.₂₉ and GaAs(001), with two interfaces", "formula": "Al14Ga48Sr56As40N24O53", "method": "A stack is periodic, with two abrupt interfaces on GaAs(001), and has no native oxide, interlayer, hydrogen or fixed charge. Both of the channel's faces end in Ga. The insulator has just enough extra anions to take the electrons of the faces' cut bonds. The insulator was melted and quenched between the faces by the learned potential PET-MAD, with every mass set to 25 u, under restraints that keep the channel whole, its back bonds free of anions, the anions apart and the film unpolarised. Then r²SCAN relaxed it for up to about eight steps at one k-point, with the channel's inner planes held, and lined up the two sides by the potentials at their atoms. The insulator's edges are medians over 5 cells of the glass alone, which PET-MAD quenched and r²SCAN relaxed. They are from PBE0 with 1/ε∞ of exact exchange, in one snapshot of PET-MAD's zero-point and 300 K vibrations. The channel's edges are HSE06's at r²SCAN's lattice, with the valence edge raised as spin–orbit coupling raises r²SCAN's. The code is our DFT code, but for the channel's lattice and spin–orbit shift and the glass's ε∞, which are VASP's.", "check_against_measurements": {"summary": "This method failed its check, against internal photoemission from one group on 12 channels and photoemission from seven groups on silicon. Between channels, a change in the insulator's conduction edge over the channel's valence edge was 0.68 eV off (root mean square), where 0.5 was allowed and predicting no change gives 0.70. A change of insulator was 0.69 eV off for electrons, against 0.64, and 0.87 for holes, against 0.92. Without silica, both were about twice as far off as predicting no change. Against internal photoemission, the conduction edges of insulators other than silica lay 0.5 eV too low on silicon, on average, and 0.5 eV too high on germanium. Barriers for holes were 0.7 eV too high on average, and Al₂O₃'s and HfO₂'s on silicon 0.9 to 2.3 eV too high. Nine of the alloy channels weren't compared, SiGe among them. The channel's gap, which the barrier for electrons subtracts, is unchecked, as are the density, the permittivity and the bonds.", "properties": {}}, "caveats": ["The potential feels no long-range field, and it sets where the ions near the interface end up, and so the interface's dipole. Melting eight pairs again in r²SCAN moved their mean barriers by up to 0.7 eV, and the standard errors leave that out.", "A stack has a gap if r²SCAN gives it over 0.3 eV at its one k-point. The others are averaged in, and the mean is unsound if they are the majority.", "By our own rule, a cell is partly crystallised if its cations' strongest Bragg peak is over half a perfect crystal's. Glassy ones have 0.15 to 0.4 of it, and some lie between.", "The hybrid's gaps of these glasses can miss those of real films by about 2 eV either way. Silica's is 9.9 eV against a measured 8.9 (Afanas'ev and Stesmans, 2000)."], "this_stack": {"electron_barrier_ev": null, "hole_barrier_ev": null, "r2scan_gap_at_one_k_point_ev": 0.085}, "mean_of_all_stacks": {"electron_barrier_ev": null, "hole_barrier_ev": null, "percent_with_a_gap": 10.0}, "partly_crystallised": false, "strongest_bragg_peak_of_the_cations": 0.126, "mean_atom_of_the_channel_faces": {"bonds_to_insulator_anions": 1.5, "bonds_to_insulator_cations": 0.0, "bonds_along_the_face": 0.0, "share_with_under_four_bonds": 0.5}, "largest_force_left_ev_angstrom": 0.228, "quench_ps": 13.8, "structure_from_learned_potential": {"lattice_angstrom": [[11.336, 0.0, 0.0], [0.0, 11.336, 0.0], [0.0, 0.0, 37.013]], "sites_fractional": [["Ga", 0.9814, 0.9706, 0.3689], ["Ga", 0.2353, 0.2134, 0.3777], ["Ga", 0.0284, 0.5328, 0.39], ["Ga", 0.2388, 0.7104, 0.3948], ["Ga", 0.5185, 0.01, 0.3776], ["Ga", 0.7698, 0.2328, 0.3893], ["Ga", 0.4721, 0.4992, 0.3913], ["Ga", 0.8189, 0.7769, 0.3894], ["As", 0.128, 0.3755, 0.3478], ["As", 0.3804, 0.1189, 0.3412], ["As", 0.1447, 0.8642, 0.3466], ["As", 0.3665, 0.6189, 0.347], ["As", 0.6259, 0.3707, 0.3522], ["As", 0.8762, 0.1298, 0.3416], ["As", 0.6393, 0.8633, 0.349], ["As", 0.8872, 0.6255, 0.3462], ["Ga", 0.0049, 0.2571, 0.3058], ["Ga", 0.2473, 0.994, 0.3046], ["Ga", 0.0077, 0.7532, 0.3063], ["Ga", 0.25, 0.4967, 0.3068], ["Ga", 0.5067, 0.2575, 0.3066], ["Ga", 0.7454, 0.9963, 0.3061], ["Ga", 0.4989, 0.7468, 0.309], ["Ga", 0.7475, 0.4976, 0.3085], ["As", 0.125, 0.125, 0.268], ["As", 0.375, 0.375, 0.268], ["As", 0.125, 0.625, 0.268], ["As", 0.375, 0.875, 0.268], ["As", 0.625, 0.125, 0.268], ["As", 0.875, 0.375, 0.268], ["As", 0.625, 0.625, 0.268], ["As", 0.875, 0.875, 0.268], ["Ga", 0.0, 0.0, 0.2297], ["Ga", 0.25, 0.25, 0.2297], ["Ga", 0.0, 0.5, 0.2297], ["Ga", 0.25, 0.75, 0.2297], ["Ga", 0.5, 0.0, 0.2297], ["Ga", 0.75, 0.25, 0.2297], ["Ga", 0.5, 0.5, 0.2297], ["Ga", 0.75, 0.75, 0.2297], ["As", 0.125, 0.375, 0.1914], ["As", 0.375, 0.125, 0.1914], ["As", 0.125, 0.875, 0.1914], ["As", 0.375, 0.625, 0.1914], ["As", 0.625, 0.375, 0.1914], ["As", 0.875, 0.125, 0.1914], ["As", 0.625, 0.875, 0.1914], ["As", 0.875, 0.625, 0.1914], ["Ga", 0.0, 0.25, 0.1531], ["Ga", 0.25, 0.0, 0.1531], ["Ga", 0.0, 0.75, 0.1531], ["Ga", 0.25, 0.5, 0.1531], ["Ga", 0.5, 0.25, 0.1531], ["Ga", 0.75, 0.0, 0.1531], ["Ga", 0.5, 0.75, 0.1531], ["Ga", 0.75, 0.5, 0.1531], ["As", 0.125, 0.125, 0.1149], ["As", 0.375, 0.375, 0.1149], ["As", 0.125, 0.625, 0.1149], ["As", 0.375, 0.875, 0.1149], ["As", 0.625, 0.125, 0.1149], ["As", 0.875, 0.375, 0.1149], ["As", 0.625, 0.625, 0.1149], ["As", 0.875, 0.875, 0.1149], ["Ga", 0.9968, 0.0039, 0.0752], ["Ga", 0.2415, 0.2567, 0.0761], ["Ga", 0.999, 0.5017, 0.0751], ["Ga", 0.2458, 0.7548, 0.0766], ["Ga", 0.4994, 0.0021, 0.0776], ["Ga", 0.7507, 0.2528, 0.0769], ["Ga", 0.495, 0.5061, 0.0772], ["Ga", 0.7492, 0.7548, 0.0764], ["As", 0.1306, 0.3878, 0.0342], ["As", 0.3703, 0.1275, 0.0395], ["As", 0.1286, 0.8818, 0.0361], ["As", 0.3738, 0.6311, 0.0386], ["As", 0.6247, 0.3865, 0.0377], ["As", 0.8679, 0.1332, 0.0356], ["As", 0.6298, 0.8876, 0.037], ["As", 0.8839, 0.6437, 0.0356], ["Ga", 0.9836, 0.2844, 0.9982], ["Ga", 0.2819, 0.9849, 0.997], ["Ga", 0.0439, 0.7338, 0.9929], ["Ga", 0.2471, 0.5348, 0.9929], ["Ga", 0.5246, 0.2206, 0.0069], ["Ga", 0.7084, 0.0353, 0.9925], ["Ga", 0.4618, 0.7996, 0.009], ["Ga", 0.7314, 0.5452, 0.0037], ["O", 0.4058, 0.1132, 0.5013], ["O", 0.3442, 0.6623, 0.6667], ["O", 0.4192, 0.0202, 0.5745], ["N", 0.5781, 0.7233, 0.8834], ["Sr", 0.957, 0.4629, 0.5328], ["O", 0.5458, 0.4739, 0.8319], ["Sr", 0.5839, 0.9199, 0.5294], ["O", 0.2129, 0.0625, 0.9588], ["O", 0.248, 0.6001, 0.8038], ["N", 0.005, 0.2779, 0.4872], ["O", 0.965, 0.0854, 0.7516], ["Sr", 0.9428, 0.3112, 0.8818], ["Sr", 0.0504, 0.3649, 0.6193], ["N", 0.1527, 0.014, 0.557], ["N", 0.3503, 0.4089, 0.6408], ["Sr", 0.9938, 0.0817, 0.4539], ["O", 0.2673, 0.6695, 0.8906], ["Sr", 0.2, 0.8397, 0.9292], ["Sr", 0.2009, 0.3152, 0.7684], ["Sr", 0.6638, 0.6234, 0.4884], ["N", 0.6044, 0.1464, 0.9707], ["O", 0.2382, 0.8285, 0.7186], ["O", 0.9507, 0.4248, 0.4197], ["Sr", 0.5833, 0.1497, 0.7025], ["Sr", 0.577, 0.9873, 0.6181], ["Sr", 0.9947, 0.0304, 0.9669], ["O", 0.7894, 0.972, 0.955], ["Al", 0.2856, 0.933, 0.5766], ["Sr", 0.8395, 0.1432, 0.5341], ["Sr", 0.545, 0.6814, 0.8114], ["O", 0.7411, 0.7942, 0.7087], ["O", 0.9819, 0.9381, 0.6812], ["Sr", 0.9302, 0.1439, 0.6864], ["Al", 0.4149, 0.4631, 0.4726], ["O", 0.7234, 0.3198, 0.8926], ["O", 0.1965, 0.9661, 0.8773], ["Sr", 0.7506, 0.0877, 0.8997], ["Sr", 0.1632, 0.3769, 0.4431], ["Sr", 0.9184, 0.8683, 0.7425], ["O", 0.3641, 0.2573, 0.5635], ["Sr", 0.7616, 0.6279, 0.7431], ["Al", 0.8191, 0.7484, 0.8438], ["Sr", 0.5341, 0.5455, 0.6596], ["O", 0.1509, 0.5075, 0.5626], ["O", 0.3905, 0.2313, 0.8992], ["N", 0.382, 0.8702, 0.9721], ["N", 0.6642, 0.808, 0.5886], ["Sr", 0.8912, 0.2432, 0.7886], ["N", 0.5654, 0.0161, 0.8632], ["Sr", 0.7432, 0.3077, 0.6274], ["O", 0.2779, 0.8158, 0.5428], ["Sr", 0.6722, 0.3905, 0.5442], ["N", 0.1383, 0.6275, 0.97], ["O", 0.1952, 0.1639, 0.4217], ["Sr", 0.2319, 0.1805, 0.8582], ["Sr", 0.5223, 0.3862, 0.7676], ["Sr", 0.5678, 0.2211, 0.468], ["Sr", 0.5479, 0.2625, 0.855], ["N", 0.6216, 0.1635, 0.5445], ["Sr", 0.7497, 0.5138, 0.4157], ["Al", 0.2633, 0.5186, 0.6656], ["O", 0.9801, 0.6595, 0.7315], ["N", 0.9027, 0.91, 0.4073], ["Al", 0.2419, 0.8942, 0.7613], ["O", 0.7041, 0.5562, 0.9564], ["Sr", 0.9859, 0.7794, 0.4599], ["Sr", 0.695, 0.5285, 0.8779], ["O", 0.8077, 0.4576, 0.48], ["O", 0.3494, 0.7928, 0.4216], ["Sr", 0.8071, 0.7686, 0.9305], ["Sr", 0.2085, 0.21, 0.5202], ["Al", 0.382, 0.3447, 0.687], ["O", 0.2371, 0.0574, 0.7547], ["Sr", 0.3137, 0.189, 0.6219], ["Sr", 0.8002, 0.8586, 0.651], ["O", 0.8746, 0.3274, 0.576], ["O", 0.9997, 0.824, 0.9526], ["Sr", 0.3228, 0.6343, 0.7424], ["Sr", 0.1342, 0.6936, 0.5928], ["Sr", 0.0835, 0.7539, 0.6778], ["Sr", 0.5477, 0.8336, 0.7277], ["N", 0.7935, 0.8835, 0.8714], ["O", 0.536, 0.3675, 0.699], ["Al", 0.8892, 0.3424, 0.4587], ["Sr", 0.0849, 0.5716, 0.9055], ["N", 0.9, 0.6281, 0.8662], ["Sr", 0.2666, 0.7993, 0.8379], ["Al", 0.4607, 0.149, 0.5457], ["Sr", 0.727, 0.3294, 0.9537], ["Al", 0.1452, 0.8932, 0.5234], ["N", 0.4697, 0.9162, 0.6729], ["Sr", 0.3231, 0.4748, 0.8497], ["O", 0.3772, 0.1899, 0.6862], ["N", 0.1258, 0.6239, 0.4199], ["Sr", 0.0224, 0.4658, 0.7076], ["Sr", 0.8685, 0.806, 0.5531], ["Sr", 0.4383, 0.0452, 0.9223], ["Sr", 0.4332, 0.6473, 0.93], ["O", 0.5293, 0.0559, 0.4231], ["Sr", 0.0057, 0.9698, 0.8495], ["O", 0.4116, 0.6185, 0.4771], ["Sr", 0.4311, 0.0783, 0.7941], ["O", 0.3601, 0.2806, 0.8113], ["O", 0.0562, 0.7583, 0.5229], ["Sr", 0.0523, 0.9908, 0.6159], ["N", 0.2507, 0.8773, 0.6242], ["O", 0.5499, 0.816, 0.4702], ["N", 0.7621, 0.7635, 0.7977], ["O", 0.4018, 0.4083, 0.4265], ["O", 0.7888, 0.7106, 0.4343], ["N", 0.7833, 0.2307, 0.4374], ["O", 0.0061, 0.4088, 0.7715], ["O", 0.5524, 0.6135, 0.4184], ["O", 0.3468, 0.4654, 0.9605], ["Sr", 0.3314, 0.9913, 0.4521], ["Al", 0.6673, 0.649, 0.5816], ["Sr", 0.2261, 0.6281, 0.508], ["O", 0.1194, 0.5547, 0.6519], ["O", 0.871, 0.141, 0.8481], ["O", 0.5478, 0.4216, 0.4922], ["Sr", 0.7294, 0.0088, 0.8104], ["N", 0.5961, 0.5153, 0.5972], ["N", 0.6183, 0.1627, 0.7727], ["O", 0.9634, 0.7932, 0.613], ["N", 0.2718, 0.442, 0.7127], ["O", 0.2838, 0.4179, 0.4936], ["Al", 0.3604, 0.8167, 0.6555], ["O", 0.8998, 0.3518, 0.6672], ["Al", 0.4644, 0.7182, 0.4445], ["Sr", 0.7093, 0.9356, 0.4458], ["O", 0.139, 0.9387, 0.4775], ["Al", 0.0942, 0.0522, 0.7769], ["O", 0.7671, 0.6127, 0.5455], ["O", 0.5393, 0.6178, 0.7486], ["Sr", 0.2427, 0.295, 0.9406], ["Sr", 0.3737, 0.4577, 0.5753], ["N", 0.8166, 0.9501, 0.502], ["O", 0.3814, 0.8577, 0.782], ["Sr", 0.2417, 0.0318, 0.689], ["Al", 0.627, 0.8697, 0.8726], ["O", 0.0931, 0.1635, 0.8096], ["N", 0.1083, 0.8936, 0.7912], ["O", 0.1145, 0.1708, 0.646], ["N", 0.95, 0.264, 0.9509], ["O", 0.1495, 0.3725, 0.8842], ["Sr", 0.0322, 0.6091, 0.7952], ["O", 0.7338, 0.1021, 0.654]]}, "structure_after_r2scan": {"lattice_angstrom": [[11.336, 0.0, 0.0], [0.0, 11.336, 0.0], [0.0, 0.0, 37.013]], "sites_fractional": [["Ga", 0.9797, 0.9734, 0.3718], ["Ga", 0.2399, 0.216, 0.3772], ["Ga", 0.0131, 0.5137, 0.3873], ["Ga", 0.2227, 0.6963, 0.3954], ["Ga", 0.5097, 0.0024, 0.3779], ["Ga", 0.776, 0.2401, 0.3899], ["Ga", 0.459, 0.49, 0.3909], ["Ga", 0.8121, 0.7788, 0.3879], ["As", 0.1277, 0.3726, 0.3463], ["As", 0.3805, 0.1178, 0.3403], ["As", 0.1393, 0.8633, 0.3474], ["As", 0.3609, 0.6175, 0.3469], ["As", 0.6224, 0.3707, 0.3512], ["As", 0.8761, 0.1303, 0.342], ["As", 0.6366, 0.8634, 0.348], ["As", 0.8822, 0.6248, 0.3449], ["Ga", 0.0036, 0.2547, 0.3058], ["Ga", 0.2445, 0.9917, 0.3053], ["Ga", 0.0057, 0.7523, 0.3067], ["Ga", 0.249, 0.4962, 0.3065], ["Ga", 0.5067, 0.2566, 0.3065], ["Ga", 0.7459, 0.9973, 0.3066], ["Ga", 0.4961, 0.7446, 0.3093], ["Ga", 0.7456, 0.4976, 0.3087], ["As", 0.125, 0.125, 0.268], ["As", 0.375, 0.375, 0.268], ["As", 0.125, 0.625, 0.268], ["As", 0.375, 0.875, 0.268], ["As", 0.625, 0.125, 0.268], ["As", 0.875, 0.375, 0.268], ["As", 0.625, 0.625, 0.268], ["As", 0.875, 0.875, 0.268], ["Ga", 0.0, 0.0, 0.2297], ["Ga", 0.25, 0.25, 0.2297], ["Ga", 0.0, 0.5, 0.2297], ["Ga", 0.25, 0.75, 0.2297], ["Ga", 0.5, 0.0, 0.2297], ["Ga", 0.75, 0.25, 0.2297], ["Ga", 0.5, 0.5, 0.2297], ["Ga", 0.75, 0.75, 0.2297], ["As", 0.125, 0.375, 0.1914], ["As", 0.375, 0.125, 0.1914], ["As", 0.125, 0.875, 0.1914], ["As", 0.375, 0.625, 0.1914], ["As", 0.625, 0.375, 0.1914], ["As", 0.875, 0.125, 0.1914], ["As", 0.625, 0.875, 0.1914], ["As", 0.875, 0.625, 0.1914], ["Ga", 0.0, 0.25, 0.1531], ["Ga", 0.25, 0.0, 0.1531], ["Ga", 0.0, 0.75, 0.1531], ["Ga", 0.25, 0.5, 0.1531], ["Ga", 0.5, 0.25, 0.1531], ["Ga", 0.75, 0.0, 0.1531], ["Ga", 0.5, 0.75, 0.1531], ["Ga", 0.75, 0.5, 0.1531], ["As", 0.125, 0.125, 0.1149], ["As", 0.375, 0.375, 0.1149], ["As", 0.125, 0.625, 0.1149], ["As", 0.375, 0.875, 0.1149], ["As", 0.625, 0.125, 0.1149], ["As", 0.875, 0.375, 0.1149], ["As", 0.625, 0.625, 0.1149], ["As", 0.875, 0.875, 0.1149], ["Ga", 0.997, 0.0025, 0.075], ["Ga", 0.2438, 0.2538, 0.076], ["Ga", 0.9987, 0.5014, 0.075], ["Ga", 0.2479, 0.7519, 0.0762], ["Ga", 0.4989, 0.0015, 0.0771], ["Ga", 0.7502, 0.2524, 0.0764], ["Ga", 0.4961, 0.5044, 0.077], ["Ga", 0.7497, 0.7536, 0.0761], ["As", 0.1291, 0.383, 0.0351], ["As", 0.3665, 0.1213, 0.0384], ["As", 0.1261, 0.8762, 0.0362], ["As", 0.3716, 0.6236, 0.0379], ["As", 0.6233, 0.3827, 0.0374], ["As", 0.8669, 0.1287, 0.0356], ["As", 0.6269, 0.8833, 0.037], ["As", 0.8839, 0.6419, 0.0357], ["Ga", 0.9852, 0.2771, 0.9983], ["Ga", 0.2771, 0.9739, 0.9958], ["Ga", 0.0424, 0.7256, 0.9925], ["Ga", 0.2406, 0.522, 0.9931], ["Ga", 0.5235, 0.2164, 0.0068], ["Ga", 0.7065, 0.029, 0.9928], ["Ga", 0.4591, 0.7929, 0.0084], ["Ga", 0.7348, 0.5366, 0.0037], ["O", 0.3662, 0.1053, 0.4994], ["O", 0.2851, 0.6412, 0.6687], ["O", 0.3957, 0.9985, 0.5719], ["N", 0.5621, 0.701, 0.8846], ["Sr", 0.9218, 0.4459, 0.5333], ["O", 0.5337, 0.4519, 0.8344], ["Sr", 0.5609, 0.8978, 0.5319], ["O", 0.2096, 0.0504, 0.9572], ["O", 0.2232, 0.5568, 0.8023], ["N", 0.983, 0.2695, 0.4866], ["O", 0.9751, 0.0794, 0.7448], ["Sr", 0.9307, 0.296, 0.8737], ["Sr", 0.9969, 0.3493, 0.6206], ["N", 0.1296, 0.9947, 0.5581], ["N", 0.3132, 0.3904, 0.641], ["Sr", 0.9556, 0.0585, 0.462], ["O", 0.2498, 0.6497, 0.8884], ["Sr", 0.1925, 0.8284, 0.9265], ["Sr", 0.1768, 0.32, 0.7753], ["Sr", 0.6378, 0.5984, 0.4894], ["N", 0.603, 0.1398, 0.971], ["O", 0.221, 0.8251, 0.7113], ["O", 0.9249, 0.3981, 0.4128], ["Sr", 0.5395, 0.1193, 0.7023], ["Sr", 0.5242, 0.9435, 0.6227], ["Sr", 0.991, 0.0209, 0.9663], ["O", 0.786, 0.9623, 0.9556], ["Al", 0.261, 0.9151, 0.5789], ["Sr", 0.8048, 0.122, 0.5402], ["Sr", 0.5327, 0.6526, 0.8133], ["O", 0.736, 0.7599, 0.7096], ["O", 0.9504, 0.9183, 0.6799], ["Sr", 0.8793, 0.122, 0.6835], ["Al", 0.3921, 0.4451, 0.4707], ["O", 0.7197, 0.2995, 0.8929], ["O", 0.1735, 0.9429, 0.8735], ["Sr", 0.741, 0.0695, 0.899], ["Sr", 0.1384, 0.3562, 0.4427], ["Sr", 0.9035, 0.8484, 0.7423], ["O", 0.3491, 0.2417, 0.5637], ["Sr", 0.7497, 0.5965, 0.7446], ["Al", 0.8031, 0.7286, 0.845], ["Sr", 0.4903, 0.5503, 0.6619], ["O", 0.12, 0.4854, 0.5626], ["O", 0.3784, 0.2191, 0.8988], ["N", 0.3775, 0.8611, 0.9715], ["N", 0.6397, 0.7862, 0.5884], ["Sr", 0.8678, 0.2125, 0.784], ["N", 0.5499, 0.9962, 0.8658], ["Sr", 0.6875, 0.3036, 0.6343], ["O", 0.25, 0.7909, 0.5475], ["Sr", 0.631, 0.3662, 0.5475], ["N", 0.1384, 0.6206, 0.9694], ["O", 0.185, 0.1541, 0.4176], ["Sr", 0.2217, 0.1554, 0.8587], ["Sr", 0.5016, 0.3614, 0.7657], ["Sr", 0.5472, 0.2019, 0.4685], ["Sr", 0.5375, 0.2441, 0.8548], ["N", 0.5916, 0.1408, 0.5362], ["Sr", 0.7356, 0.5167, 0.4142], ["Al", 0.2221, 0.4921, 0.6672], ["O", 0.9658, 0.6355, 0.7337], ["N", 0.8951, 0.9073, 0.408], ["Al", 0.2295, 0.8773, 0.7566], ["O", 0.7193, 0.5386, 0.9558], ["Sr", 0.9705, 0.7614, 0.4598], ["Sr", 0.6819, 0.51, 0.8815], ["O", 0.7959, 0.4568, 0.475], ["O", 0.3309, 0.78, 0.4221], ["Sr", 0.8031, 0.7541, 0.9318], ["Sr", 0.1825, 0.2042, 0.5219], ["Al", 0.3494, 0.3202, 0.6856], ["O", 0.2332, 0.039, 0.7545], ["Sr", 0.2694, 0.1707, 0.6194], ["Sr", 0.7661, 0.8291, 0.6508], ["O", 0.8259, 0.3112, 0.5774], ["O", 0.9957, 0.8141, 0.9526], ["Sr", 0.3009, 0.6119, 0.7419], ["Sr", 0.117, 0.6693, 0.5951], ["Sr", 0.0467, 0.7257, 0.6774], ["Sr", 0.5475, 0.8051, 0.7332], ["N", 0.777, 0.8638, 0.8726], ["O", 0.5033, 0.3405, 0.6976], ["Al", 0.8676, 0.33, 0.4574], ["Sr", 0.0709, 0.55, 0.9065], ["N", 0.8856, 0.608, 0.8671], ["Sr", 0.2416, 0.774, 0.8341], ["Al", 0.4318, 0.1278, 0.543], ["Sr", 0.7383, 0.3147, 0.9541], ["Al", 0.1228, 0.8721, 0.5251], ["N", 0.466, 0.8419, 0.6771], ["Sr", 0.3117, 0.4508, 0.8516], ["O", 0.3391, 0.1642, 0.6813], ["N", 0.1062, 0.6067, 0.4177], ["Sr", 0.9934, 0.4353, 0.7104], ["Sr", 0.8447, 0.7784, 0.5534], ["Sr", 0.4387, 0.0411, 0.9258], ["Sr", 0.4114, 0.6348, 0.93], ["O", 0.5083, 0.0344, 0.4242], ["Sr", 0.9868, 0.9515, 0.8454], ["O", 0.3836, 0.6001, 0.4757], ["Sr", 0.4115, 0.0557, 0.7946], ["O", 0.3477, 0.2581, 0.8123], ["O", 0.0334, 0.7363, 0.523], ["Sr", 0.0235, 0.9656, 0.6157], ["N", 0.2343, 0.8791, 0.6289], ["O", 0.5329, 0.7936, 0.4727], ["N", 0.7463, 0.7414, 0.7988], ["O", 0.3808, 0.3952, 0.4234], ["O", 0.7726, 0.7103, 0.4313], ["N", 0.7641, 0.216, 0.4375], ["O", 0.9678, 0.3909, 0.7763], ["O", 0.5346, 0.6027, 0.4191], ["O", 0.3351, 0.4504, 0.9598], ["Sr", 0.3007, 0.9833, 0.4509], ["Al", 0.6381, 0.6267, 0.5829], ["Sr", 0.203, 0.6044, 0.5101], ["O", 0.0758, 0.5226, 0.6541], ["O", 0.847, 0.12, 0.8441], ["O", 0.5267, 0.4061, 0.4902], ["Sr", 0.7031, 0.9847, 0.812], ["N", 0.563, 0.4977, 0.6006], ["N", 0.5966, 0.1337, 0.7716], ["O", 0.9412, 0.7655, 0.6135], ["N", 0.2403, 0.4145, 0.7141], ["O", 0.2622, 0.3976, 0.4917], ["Al", 0.3137, 0.8029, 0.6679], ["O", 0.8538, 0.3339, 0.6716], ["Al", 0.4432, 0.704, 0.4458], ["Sr", 0.6883, 0.9148, 0.4478], ["O", 0.118, 0.9168, 0.4789], ["Al", 0.0889, 0.0387, 0.7753], ["O", 0.7355, 0.5846, 0.5465], ["O", 0.5215, 0.5871, 0.7501], ["Sr", 0.227, 0.2804, 0.9399], ["Sr", 0.3452, 0.4412, 0.5789], ["N", 0.8058, 0.9332, 0.5025], ["O", 0.3595, 0.8254, 0.7789], ["Sr", 0.169, 0.0383, 0.6906], ["Al", 0.6103, 0.8486, 0.8755], ["O", 0.0774, 0.1419, 0.8102], ["N", 0.0941, 0.8763, 0.7866], ["O", 0.0626, 0.1573, 0.6438], ["N", 0.9601, 0.2555, 0.9505], ["O", 0.1365, 0.3523, 0.8821], ["Sr", 0.0061, 0.5872, 0.7975], ["O", 0.6832, 0.0823, 0.6541]]}, "definitions": "The barrier for holes is the channel's valence edge less the insulator's, and that for electrons is the insulator's conduction edge less the channel's. By our own rule, the glass's valence edge passes over one filled level for every 20 anions, which in oxides usually puts it 0.2 to 0.7 eV under the highest, and with nitrogen can put it further. Its conduction edge passes over up to as many empty levels that are spread over fewer than ten atoms.", "notes_on_the_results": {"why_null": "Most of this design's stacks have no gap, so charge can cross their interfaces and pin the line-up. The mean barriers are left null, as are those of each stack with no gap."}, "run_times": ["r²SCAN and HSE06 on the channel's crystal in our DFT code (8 atoms): 46 s on 16 vCPUs (Intel Xeon).", "melt, quench and vibrations of the glass with PET-MAD, 6 runs (108 atoms): 1,659 to 2,059 s each on 4 vCPUs (AMD EPYC).", "r²SCAN relaxation of the glass in our DFT code, 5 runs (108 atoms): 147 to 1,600 s each on 16 vCPUs (AMD EPYC, Intel Xeon).", "levels of the glass in our DFT code, once with HSE06 and twice with dielectric-dependent PBE0, 5 runs (108 atoms): 513 to 756 s each on 16 vCPUs (Intel Xeon).", "r²SCAN relaxation of the glass in our DFT code, with no result: 1,129 s on 16 vCPUs (Intel Xeon).", "melt and quench of the insulator on the channel with PET-MAD, 10 runs (235 atoms): 746 to 1,341 s each on 16 vCPUs (AMD EPYC, Intel Xeon).", "r²SCAN relaxation of the stack in our DFT code, 10 runs (235 atoms): 489 to 1,813 s each on 16 vCPUs (AMD EPYC, Intel Xeon)."]}